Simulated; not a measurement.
{"formula": "SrMnIn4", "space_group": "Cmcm", "property": "Bader charges", "method": {"name": "r²SCAN, with Bader's analysis of the density", "program": "our DFT code", "known_error": "In our tests on over 100 crystals, our DFT code's and VASP's mean charges of an element differed by 0.01 e in the median, and by about 0.3 e at most, in perchlorates, where our DFT code's match a calculation with all the electrons."}, "notes": ["Sites are numbered by element in the order of the structure's list, and are given only where an element's atoms differ by 0.05 e or more.", "A Bader charge is not an oxidation state: in a salt it's usually smaller, and in an alloy it also counts how the atoms share the space.", "Our own script averages the atoms' charges, and gives any maximum of the density on a bond between two like atoms of a non-metal or metalloid to those atoms.", "Electrons between the atoms, as in an electride, count as an atom's unless the density has a maximum there.", "The remaining notes are on the crystal's structure and ground state.", "r²SCAN can give a metal moments that are too large, or that the real one lacks, and can choose the wrong order."], "values": {"mean_charges_e": {"Sr": 1.34, "Mn": 0.16, "In": -0.38}, "charges_of_unlike_sites_e": {"In1": -0.28, "In2": -0.3, "In3": -0.46}, "mean_basin_volumes_Å3": {"Sr": 20.4, "Mn": 17.7, "In": 28.9}}, "structure": {"cell": {"a": 4.698, "b": 17.595, "c": 7.435}, "sites": [["Sr", "4c", 0, 0.3783, 0.25], ["Mn", "4c", 0, 0.7249, 0.25], ["In", "4a", 0, 0, 0], ["In", "4c", 0, 0.5688, 0.25], ["In", "8f", 0, 0.1814, 0.0515]], "relaxed_in": "r²SCAN", "starting_structure": "a calculated one from the Alexandria database"}, "ground_state": {"method": "r²SCAN", "program": "our DFT code", "energy_above_hull_meV_per_atom": 46, "magnetic_order": "ferromagnetic"}, "run_times": {"this_property": ["Our DFT code, r²SCAN single point with Bader charges (12 atoms, 400 k-points, spin-polarised): 45 s on 16 vCPUs (Intel Xeon)."]}}